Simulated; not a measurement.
{"title": "On MgF₂(110), one Mg atom takes 1 SCH₃ in exchange for the surface's halide", "sort": "ligand exchange", "process": "A model of a step in thermal atomic layer etching. Materials and reagents are varied systematically, so this pair needn't be a known or workable etch.", "surface": "MgF₂(110). The reacting atom is one of the top Mg atoms, chosen for its low coordination. It starts with 5 F as neighbours, of which no F is terminal.", "notation": "Each energy is that of its equation's right side less the left, so it's negative where energy is released. What isn't in square brackets is a gas.", "series": [{"series": "On fluorides and fluorinated surfaces, a metal atom takes 1 SCH₃ in exchange for the surface's halide", "what_changes": "the surface", "here": "MgF₂(110)"}, {"series": "On MgF₂(110), one Mg atom takes 1 of an anionic ligand in exchange for the surface's halide", "what_changes": "the ligand", "here": "SCH₃"}, {"series": "On MgF₂(110), one Mg atom takes one SCH₃ after another", "what_changes": "their number", "here": 1}], "method": {"slab": "The slab was cut from the crystal, at r²SCAN+rVV10's lattice, as a stoichiometric and nonpolar one whose ending the learned potential PET-MAD chose. Both its sides were relaxed in r²SCAN+rVV10 before its lowest atoms were held. For this record DFT relaxed all but the 40 held atoms of the slab's 144 (Mg₄₈F₉₆), in a periodic cell of 13.02 by 13.78 Å at 62° (1.58 nm²) that is 30 Å high.", "dft": "Plane-wave PAW DFT in our DFT code, with a cutoff of 570 eV (around which the plane waves fade out), the Γ point alone, Gaussian smearing of 0.02 eV and a dipole correction. Each gas is one molecule in a box, at the same cutoff. Structures were converged on r²SCAN+rVV10's own forces, to 0.03 eV/Å unless a doubt says otherwise, by our optimiser, in which a learned potential only chooses the next point. Each energy is then a single point with a search for lower electronic states, magnetic ones included. The values in HSE06-D3(BJ), rev-vdW-DF2, RPBE and ωB97M-V are such single points on r²SCAN+rVV10's structures, and not those methods' own minima or saddles. RPBE has no dispersion term, so can put a state that dispersion binds, as it does a large adsorbed molecule, far too high.", "search": "Each changed surface was searched with the potential PET-MAD-S 1.6, learned from r²SCAN without spin, with D3(BJ) added, in 192 to 528 relaxations from random starts, short hot dynamics, ligands placed anew and hops of anions. Only forms in which every ligand is whole and bonded to the reacting atom, and no other metal atom has moved by over 1.6 Å, were counted. Those counts include a deeper search, from new starts and with more moves of anions, for the surface without its Mg atom and 2 F. The vacancy was also searched without the limit on moves. Molecules' shapes and spins were searched with the learned potential OrbMol-v2. DFT relaxed the lowest one or few of each, and its own lowest is given. A lower form may exist.", "crystal": "The bulk crystal is MgF₂ in the space group P4_2/mnm, relaxed in r²SCAN+rVV10, with a 5×5×7 mesh of k-points."}, "known_errors": ["This sort missed our check against the temperatures at which chlorosilanes and TiCl₄ begin to etch fluoride powders, which tests only an order. Over 17 cases, the energy of an atom's whole removal from one flat face in r²SCAN+rVV10 put 28 of 38 like pairs (74%) in the measured order, where the mark was 75% and chance gives 50%. Those cases rest on seven slabs, and no other ligand or sort of surface was tested.", "A search with twice the effort and another seed led DFT to a form of one of the changed surfaces over 0.1 eV lower in 11 of 46 repeated cases (by up to 1.33 eV). Those repeats were made without any deeper search. On halides, slabs with 1.5 to 2.1 times the atoms changed 12 cases' energies by 0.076 eV on average (2.1% of their mean size), and by at most 0.22. VASP, on the same structures and where it found the same total moments, changed 26 cases' energies by 0.035 eV on average (1.3% of their mean size), and by at most 0.18. A finer k-mesh changed 24 cases' energies by 0.007 eV on average (0.2% of their mean size), and by at most 0.08.", "With two or more ligands on the atom, one search alone can miss a far lower form. ", "Molecules and crystals passed our check of the changes between like cases, against measured or tabulated enthalpies, which include the vibrations that these energies lack. r²SCAN+rVV10's mean errors, with their shares of the enthalpies' mean size, were 0.17 eV (5%) for 19 sublimations of halides, 0.10 eV (9%) for 13 gaseous dimers and adducts, 0.31 eV (33%) for 9 gas reactions that each exchange two to four F for Cl (half of it from InF₃ alone) and 0.33 eV (35%) for 4 reactions that form gaseous acetylacetonates. In the first two groups its values mostly lie above the enthalpies. On r²SCAN+rVV10's structures the four shares were 4, 8, 50 and 52% in HSE06-D3(BJ); 11, 10, 39 and 46% in rev-vdW-DF2; 43, 42, 41 and 53% in RPBE; 4, 5, 35 and 24% in ωB97M-V.", "Energies are electronic ones, extrapolated to no smearing, with no zero-point, thermal or entropy terms and no spin–orbit coupling. They hold for this slab and coverage, and the slab's size wasn't varied for this case.", "These are differences between minima. No barrier was calculated, nor any decomposition of the ligands, and each gas is the one written molecule, though some would condense or form larger ones."], "values": [{"quantity": "energy to take up the last ligand from its acid", "definition": "[the starting surface] + CH₃SH → [the surface with 1 SCH₃ on its Mg atom and 1 F fewer] + HF", "eV": {"r²SCAN+rVV10": 1.31, "HSE06-D3(BJ)": 1.11, "rev-vdW-DF2": 1.31, "RPBE": 1.56, "ωB97M-V": 1.27}, "agreement": "The 4 methods with dispersion agree on the sign, and span 0.20 eV, or 15% of r²SCAN+rVV10's value. RPBE, without dispersion, has the same sign as r²SCAN+rVV10."}, {"quantity": "energy for the atom to leave with its ligands", "definition": "[the surface with 1 SCH₃ on its Mg atom and 1 F fewer] → [the surface without its Mg atom and 2 F] + MgF(SCH₃)", "eV": {"r²SCAN+rVV10": 5.6, "HSE06-D3(BJ)": 5.43, "rev-vdW-DF2": 4.82, "RPBE": 3.47, "ωB97M-V": 5.37}, "agreement": "The 4 methods with dispersion agree on the sign, and span 0.78 eV, or 14% of r²SCAN+rVV10's value. RPBE, without dispersion, has the same sign as r²SCAN+rVV10."}, {"quantity": "energy for the atom to leave as its plain halide", "definition": "[the starting surface] → [the surface without its Mg atom and 2 F] + MgF₂", "eV": {"r²SCAN+rVV10": 6.21, "HSE06-D3(BJ)": 5.95, "rev-vdW-DF2": 5.42, "RPBE": 4.37, "ωB97M-V": 5.95}, "agreement": "The 4 methods with dispersion agree on the sign, and span 0.79 eV, or 13% of r²SCAN+rVV10's value. RPBE, without dispersion, has the same sign as r²SCAN+rVV10."}, {"quantity": "energy of the whole removal from this site", "definition": "[the starting surface] + CH₃SH → [the surface without its Mg atom and 2 F] + MgF(SCH₃) + HF", "eV": {"r²SCAN+rVV10": 6.91, "HSE06-D3(BJ)": 6.54, "rev-vdW-DF2": 6.13, "RPBE": 5.03, "ωB97M-V": 6.65}, "agreement": "The 4 methods with dispersion agree on the sign, and span 0.78 eV, or 11% of r²SCAN+rVV10's value. RPBE, without dispersion, has the same sign as r²SCAN+rVV10."}, {"quantity": "energy of the vacancy's healing", "definition": "[the surface without its Mg atom and 2 F] → [the surface without its Mg atom and 2 F, with its other metal atoms free to change sites]", "eV": {"HSE06-D3(BJ)": -0.99, "rev-vdW-DF2": -1.0, "RPBE": -0.99, "ωB97M-V": -1.03}}, {"quantity": "energy of the whole removal from the bulk crystal", "definition": "[one Mg atom's share of the bulk crystal] + CH₃SH → MgF(SCH₃) + HF", "eV": {"r²SCAN+rVV10": 5.08, "HSE06-D3(BJ)": 4.83, "rev-vdW-DF2": 4.52, "RPBE": 3.7, "ωB97M-V": 4.87}, "agreement": "The 4 methods with dispersion agree on the sign, and span 0.56 eV, or 11% of r²SCAN+rVV10's value. RPBE, without dispersion, has the same sign as r²SCAN+rVV10."}], "notes": ["The energies of leaving and removal are to the vacancy at the atom's own site. Adding the energy of healing gives them once its neighbours have moved."], "states": {"about": "All of these are r²SCAN+rVV10's, unless a key names another method. An atom's number is its place in the cell, and a bonded neighbour is any atom within about 1.3 times the sum of the covalent radii. A slab's gap and edges are those of the whole thin slab at its k-points, surface states and underside included, so they aren't the material's own. Where a molecule has no bound empty level, its LUMO is a state of its box. The dipole is the whole cell's, and is positive where its positive end is on top. Numbers differ from state to state. Positions are those of the reacting atom, its ligands and their bonded neighbours, or of the atoms around a vacancy, with the vacuum along +z.", "each": [{"state": "the starting surface", "formula": "Mg₄₈F₉₆", "bonded_neighbours_Å": {"Mg47": "F111 1.91, F96 1.96, F128 1.96, F121 1.96, F118 1.96"}, "bonds_that_tie_it_to_the_surface_Å": {"Mg47": [1.91, 1.96, 1.96, 1.96, 1.96]}, "bader_charges_e": {"Mg47": 1.8}, "gap_eV": {"r²SCAN+rVV10": 6.8, "HSE06-D3(BJ)": 8.13}, "band_edges_from_the_vacuum_eV": {"r²SCAN+rVV10": {"highest_filled": -9.19, "lowest_empty": -2.39}, "HSE06-D3(BJ)": {"highest_filled": -10.33, "lowest_empty": -2.2}}, "dipole_e_Å": 0.01, "positions_Å": "Mg47 3.25 3.04 13.72; F96 2.03 4.55 13.90; F111 3.25 3.04 11.81; F118 4.48 1.52 13.90; F121 4.49 4.55 13.90; F128 2.03 1.52 13.91"}, {"state": "the surface with 1 SCH₃ on its Mg atom and 1 F fewer", "formula": "Mg₄₈CH₃SF₉₅", "other_starts_relaxed_by_dft_lie_higher_by_eV": [0.0, 0.28, 0.28], "bonded_neighbours_Å": {"Mg47": "F111 1.99, F96 2.01, F121 2.02, F128 2.02, F118 2.02, S144 2.69"}, "bonds_that_tie_it_to_the_surface_Å": {"Mg47": [1.99, 2.01, 2.02, 2.02, 2.02]}, "ligands'_bonds_to_metal_atoms_Å": ["SCH₃: S144–Mg34 2.54, S144–Mg36 2.57, S144–Mg47 2.69"], "rise_from_its_starting_place_Å": 0.1, "bader_charges_e": {"Mg47": 1.79, "S144": -0.88, "sum over the ligands": -0.8}, "gap_eV": {"r²SCAN+rVV10": 4.12, "HSE06-D3(BJ)": 4.88}, "band_edges_from_the_vacuum_eV": {"r²SCAN+rVV10": {"highest_filled": -6.23, "lowest_empty": -2.11}, "HSE06-D3(BJ)": {"highest_filled": -6.81, "lowest_empty": -1.93}}, "dipole_e_Å": 0.27, "positions_Å": "Mg34 6.55 1.41 13.89; Mg36 6.49 4.62 13.85; Mg47 3.47 3.06 13.82; F96 2.14 4.54 14.03; F111 3.21 3.03 11.85; F118 4.59 1.41 13.52; F121 4.55 4.71 13.41; F128 2.15 1.55 14.02; S144 5.51 3.00 15.58; C145 6.00 3.74 17.17; H146 6.89 3.23 17.54; H147 6.20 4.80 17.04; H148 5.19 3.59 17.88"}, {"state": "CH₃SH", "formula": "CH₄S", "bonded_neighbours_Å": {"H1": "S2 1.34"}, "bader_charges_e": {"H1": -0.06, "S2": 0.02}}, {"state": "HF", "formula": "HF", "bonded_neighbours_Å": {"H1": "F2 0.92"}, "bader_charges_e": {"H1": 0.72, "F2": -0.72}}, {"state": "the surface without its Mg atom and 2 F", "formula": "Mg₄₇F₉₄", "other_starts_relaxed_by_dft_lie_higher_by_eV": [0.09, 0.3], "bonded_neighbours_Å": {"F109": "Mg31 1.88, Mg29 1.89", "F94": "Mg47 1.87, Mg22 1.88", "F116": "Mg46 1.85, Mg34 1.88", "F125": "Mg20 1.86, Mg46 1.88", "Mg47": "F94 1.87, F131 1.89, F112 1.94, F97 2.03, F121 2.07", "Mg36": "F130 1.87, F131 1.88, F117 1.92, F119 2.04, F118 2.06", "Mg22": "F94 1.88, F127 1.89, F96 1.94, F126 1.98, F95 2.09", "Mg20": "F125 1.86, F133 1.90, F124 1.94, F126 1.99, F93 2.02"}, "gap_eV": {"r²SCAN+rVV10": 6.23, "HSE06-D3(BJ)": 7.53}, "dipole_e_Å": 0.28, "positions_Å": "Mg20 -0.02 1.34 13.72; Mg22 0.05 4.73 13.71; Mg36 6.48 4.38 13.76; Mg47 3.29 5.99 13.79; F94 1.91 4.73 13.98; F109 3.29 3.06 11.81; F116 4.62 1.34 13.96; F125 1.82 1.34 13.99"}, {"state": "MgF(SCH₃)", "formula": "MgCH₃SF", "bonded_neighbours_Å": {"Mg1": "F2 1.75, S3 2.28"}, "bader_charges_e": {"Mg1": 1.69, "F2": -0.9, "S3": -0.81}, "homo_lumo_gap_eV": {"r²SCAN+rVV10": 4.06, "HSE06-D3(BJ)": 4.52}, "positions_Å": "Mg1 7.36 8.15 7.16; F2 6.27 9.16 6.24; S3 8.79 6.83 8.36; C4 9.98 8.03 9.08; H5 10.70 7.44 9.65; H6 9.49 8.73 9.75; H7 10.52 8.58 8.31"}, {"state": "MgF₂", "formula": "MgF₂", "bonded_neighbours_Å": {"Mg1": "F3 1.74, F2 1.74"}, "bader_charges_e": {"Mg1": 1.78, "F3": -0.89}}, {"state": "the surface without its Mg atom and 2 F, with its other metal atoms free to change sites", "formula": "Mg₄₇F₉₄", "bonded_neighbours_Å": {"Mg22": "F95 1.91, F110 1.92, F120 1.97, F117 1.98, F127 1.99", "F110": "Mg22 1.92, Mg29 1.98, Mg31 1.99", "F117": "Mg46 1.95, Mg22 1.98, Mg34 2.05", "F95": "Mg22 1.91, Mg47 1.91", "F127": "Mg46 1.99, Mg22 1.99, Mg20 2.01", "F120": "Mg22 1.97, Mg47 1.97, Mg36 1.98", "Mg20": "F94 1.87, F133 1.90, F126 1.96, F93 2.01, F127 2.01", "Mg24": "F97 1.87, F128 1.90, F100 1.96, F99 2.01, F98 2.01"}, "gap_eV": {"r²SCAN+rVV10": 6.66, "HSE06-D3(BJ)": 7.96}, "dipole_e_Å": 0.46}]}, "run_times": ["r²SCAN+rVV10 relaxation in our DFT code, with the learned potential PET-MAD choosing the steps, 9 runs (141 to 148 atoms): 34 to 276 s each on 16 vCPUs (AMD EPYC, Intel Xeon).", "r²SCAN+rVV10 single point in our DFT code, with a search for lower electronic states, 9 runs (141 to 148 atoms): 56 to 139 s each on 16 vCPUs (AMD EPYC, Intel Xeon).", "search for low forms with the learned potential PET-MAD and D3(BJ), 5 runs (141 to 148 atoms): 1,976 to 3,923 s each on 16 vCPUs (AMD EPYC, Intel Xeon).", "search for low forms with the learned potential PET-MAD and D3(BJ) (144 atoms): 3,133 s on 32 vCPUs (AMD EPYC).", "rev-vdW-DF2 single point in our DFT code, with a search for lower electronic states, 4 runs (141 to 148 atoms): 37 to 145 s each on 16 vCPUs (AMD EPYC, AMD EPYC 9755).", "RPBE single point in our DFT code, with a search for lower electronic states, 4 runs (141 to 148 atoms): 31 to 134 s each on 16 vCPUs (AMD EPYC, AMD EPYC 9755).", "HSE06-D3(BJ) single point in our DFT code, with a search for lower electronic states (144 atoms): 17 s on one H100.", "ωB97M-V single point in our DFT code, with a search for lower electronic states, 3 runs (141 to 144 atoms): 32 to 34 s each on one H200.", "HSE06-D3(BJ) single point in our DFT code, with a search for lower electronic states (148 atoms): 536 s on 16 vCPUs (Intel Xeon 6975P-C).", "ωB97M-V single point in our DFT code, with a search for lower electronic states (148 atoms): 1,749 s on 16 vCPUs (Intel Xeon 6975P-C).", "search for a molecule's low forms with the learned potential OrbMol-v2, 4 runs (2 to 7 atoms): 11 to 19 s each on 8 vCPUs (AMD EPYC, Intel Xeon).", "r²SCAN+rVV10 relaxation of a molecule in our DFT code, with the learned potential OrbMol-v2 choosing the steps, 4 runs (2 to 7 atoms): 12 to 59 s each on 16 vCPUs (AMD EPYC, Intel Xeon).", "r²SCAN+rVV10 single point of a molecule in our DFT code, with a search for lower electronic states, 4 runs (2 to 7 atoms): 31 to 91 s each on 8 vCPUs (AMD EPYC, AMD EPYC 9755).", "rev-vdW-DF2 single point of a molecule in our DFT code, with a search for lower electronic states, 4 runs (2 to 7 atoms): 17 to 60 s each on 8 vCPUs (AMD EPYC).", "RPBE single point of a molecule in our DFT code, with a search for lower electronic states, 4 runs (2 to 7 atoms): 9 to 37 s each on 8 vCPUs (AMD EPYC).", "HSE06-D3(BJ) single point of a molecule in our DFT code, with a search for lower electronic states, 4 runs (2 to 7 atoms): 19 to 66 s each on 8 vCPUs (AMD EPYC, AMD EPYC 9755).", "ωB97M-V single point of a molecule in our DFT code, with a search for lower electronic states, 3 runs (2 to 6 atoms): 62 to 85 s each on 8 vCPUs (AMD EPYC).", "HSE06-D3(BJ) single point in our DFT code, with a search for lower electronic states, 2 runs (141 atoms): 14 to 17 s each on one H200.", "a run of our DFT code that needed more memory (7 atoms): 91 s on 8 vCPUs (AMD EPYC).", "ωB97M-V single point of a molecule in our DFT code, with a search for lower electronic states (7 atoms): 148 s on 16 vCPUs (AMD EPYC 9755).", "r²SCAN+rVV10 single point of the bulk crystal in our DFT code, with a search for lower electronic states (6 atoms): 4 s on 16 vCPUs (AMD EPYC).", "rev-vdW-DF2 single point of the bulk crystal in our DFT code, with a search for lower electronic states (6 atoms): 4 s on 16 vCPUs (AMD EPYC).", "RPBE single point of the bulk crystal in our DFT code, with a search for lower electronic states (6 atoms): 3 s on 16 vCPUs (AMD EPYC).", "HSE06-D3(BJ) single point of the bulk crystal in our DFT code, with a search for lower electronic states (6 atoms): 53 s on 16 vCPUs (AMD EPYC).", "ωB97M-V single point of the bulk crystal in our DFT code, with a search for lower electronic states (6 atoms): 18 s on one H200."]}